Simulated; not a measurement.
{"formula": "Ba2RhIrSi2", "space_group": "P-4m2", "property": "magnetic moments under pressure", "method": {"name": "r²SCAN+rVV10, from cells of slightly less and more volume with the shape and atoms relaxed, at 0 K", "program": "dft", "known_error": "In our tests of r²SCAN on three strongly magnetic metals, the net moment's fall with pressure was within 12% of the measured one in two of them, but three times too small in YFe₂, and in 29 crystals whose d ln m/d ln V was 1 or more, another meta-GGA found no magnetic order in half, and typically differed by a factor of two in the rest."}, "notes": ["Its molecules, chains or layers are only weakly bound to one another, so the modulus, and any slope per GPa, is rough.", "The values leave out spin–orbit coupling."], "caution": "The crystal's structure or ground state is in some doubt; see the notes after the results.", "structure": {"cell": {"a": 4.105, "c": 9.814}, "sites": [["Ba", "2g", 0, 0.5, 0.2941], ["Rh", "1a", 0, 0, 0], ["Ir", "1b", 0.5, 0.5, 0], ["Si", "2g", 0, 0.5, 0.8779]], "relaxed_in": "r²SCAN+rVV10", "starting_structure": "a calculated one from the Open Quantum Materials Database"}, "values": {"log_moment_slope_with_log_volume": -2.42, "hydrostatic_bulk_modulus_GPa": 26.6}, "ground_state": {"method": "r²SCAN+rVV10", "program": "dft", "energy_above_hull_meV_per_atom": 0, "magnetic_order": "ferromagnetic", "kind_of_order_is_decided_in_this_method": false}, "notes_on_the_results": {"notes": ["With 2% less and more volume (steps of 0.02 in ln V), and the shape and atoms relaxed, in the same magnetic order, the pressure changes by +0.57 and −0.50 GPa, which is a bulk modulus of 26.6 GPa. Each 1% of volume changes a by 0.09% and c by 0.82%.", "The integral of the spin density's size, which is 0.12 μB per atom, changes by +4.68% when squeezed and by −5.01% when stretched, so d ln m/d ln V is −2.42. The net moment changes by +0.033 and −0.035 μB per formula unit.", "The remaining notes are on the crystal's structure and ground state.", "The magnetic order is undecided, since a rougher run with opposed spins, which are slight within the atomic spheres, ended near or below parallel spins and wasn't followed up. DFT often gives a metal weak moments that the real one lacks, so this one's may not be real.", "The moments vanish in a run with spin–orbit coupling, so the magnetic order that is given may exist only without it."]}, "run_times": {"this_property": ["r²SCAN+rVV10 relaxation in a fixed cell, 5 runs (6 atoms, 576 k-points, spin-polarised): from 14 s (1 step) to 35 s (4 steps) on 16 vCPUs (AMD EPYC), summing to 2.1 min."]}}